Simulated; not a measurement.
{"formula": "MgZr2Au", "space_group": "P4mm", "property": "orbital make-up of the electronic states", "method": {"name": "r²SCAN, with Löwdin's projections of the states", "program": "our DFT code", "known_error": "In our tests on 61 crystals, our DFT code and VASP agreed within 0.05 eV on a centre and 1 point on a share nine times in ten, but another choice of orbitals often changes a share by 10 to 60% of itself, and typically moves a centre by 0.1 eV, or by 0.3 for an early metal's d and 0.7 for a metal's p."}, "notes": ["Our DFT code projects the states on free atoms' orbitals, made orthogonal by Löwdin's method, and our own script averages over energy, so counts and shares are approximate.", "A shell's centre is the mean energy of the middle 80% of its filled states, over all its element's atoms, and its marks are the means around their 10% and 90% points. Its count includes its share of the bonds, so a formally empty shell has one too.", "Energies are from the Fermi level, and states are counted down to −12 eV, or −17 for Zr 4d. A shell may have gaps between its marks, so its centre is a mean and needn't be a level. Weight in a distant band can pull a mark far out, and the centre too.", "Densities of states are of both spins, and are converged to about 5%, except beside narrow peaks and in dips. Those at the Fermi level are averaged over about 0.1 eV, so beside a steep edge they take in its tail.", "The rest of the states lies in shells that aren't named, such as most elements' outer s, or in no orbital, as between the atoms. Most metals' empty p shells aren't projected on, so their neighbours' counts and shares take in part of that weight.", "These states are calculated without spin–orbit coupling, which would split Au 5d."], "values": {"filled_shells": {"Zr 4d": {"electrons_per_atom": 3.1, "centre_eV": -1.56, "lower_mark_eV": -3.9, "upper_mark_eV": -0.6}, "Au 5d": {"electrons_per_atom": 9.7, "centre_eV": -5.25, "lower_mark_eV": -6.0, "upper_mark_eV": -3.9}}, "states_at_the_fermi_level_per_eV_per_atom": 0.4, "mean_states_per_eV_per_atom_in_ranges_from_the_fermi_level": {"−1.5 to 0 eV": 0.76, "−0.3 to 0 eV": 0.39, "0 to 0.3 eV": 0.65, "0 to 1.5 eV": 0.86}, "shares_at_the_fermi_level_percent": {"Zr 4d": 64, "Au 5d": 3, "the rest": 33}, "states_at_the_fermi_level_per_eV_per_atom_of_its_element": {"Zr 4d": 0.51, "Au 5d": 0.049}}, "structure": {"cell": {"a": 3.226, "c": 8.117}, "sites": [["Mg", "1a", 0, 0, 0], ["Zr", "1a", 0, 0, 0.4377], ["Zr", "1b", 0.5, 0.5, 0.7034], ["Au", "1b", 0.5, 0.5, 0.203]], "relaxed_in": "r²SCAN", "starting_structure": "a calculated one from the Alexandria database"}, "ground_state": {"method": "r²SCAN", "program": "our DFT code", "energy_above_hull_meV_per_atom": 56, "magnetic_order": "none"}, "notes_on_the_results": {"notes": ["Within 1.5 eV of the Fermi level the density of states, per eV and atom and averaged over about 0.1 eV, is highest (1.30) at the upper end of that range. Within 1.5 eV of the Fermi level it is lowest (0.37) at −0.35 eV."]}, "run_times": {"this_property": ["Our DFT code, r²SCAN single point with density of states (4 atoms, 605 k-points, 3,200-point k-mesh for the density of states): 29 s on 4 vCPUs (AMD EPYC)."]}}